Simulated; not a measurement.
{"formula": "Cu6Sn5", "space_group": "C2/c", "property": "lattice thermal conductivity", "of": {"temperature_K": 300}, "method": {"name": "the phonons' Boltzmann equation with three-phonon, four-phonon and isotope scattering but none by electrons, and wave-like tunnelling between branches, on forces from r²SCAN", "program": "The DFT code, phono3py 4.13 and FourPhonon 1.3, with our own scripts for the force constants", "known_error": "In our test on six metals, against the lattice's part in published calculations that have the electrons' scattering, three came within 15% and three were about 2 to 4 times too high, and four carbides and nitrides that we checked for their high values were 4 to 9 times too high."}, "notes": ["The conductivity is a mean over directions, for the perfect lattice as it is at 0 K, whether or not that survives to this temperature.", "The force constants were fitted to the forces in 70 randomly displaced supercells, without the long-range forces of Born charges, which need a gap.", "In r²SCAN the crystal has no gap, or one of under 0.1 eV. Heat that electrons carry, which is most of a good metal's, is left out, and so is their scattering of phonons. In our test, InAs, InSb and black phosphorus, whose calculated gaps are under 0.1 eV, came within 13% of their measured conductivities. Cu, TiC and θ-TaN came within 15% of the lattice's part in published calculations that have that scattering, but W was 4 times as high. Al was about 2 to 3.5 times as high as published even without it.", "The strongest bonds set the cubic forces' share, which says little of a loosely held atom.", "The carriers' medians are weighted by the heat that each mode carries, and that of the free path needn't be the product of the other two. These medians follow whichever modes still carry the heat, so more scattering can raise them.", "Branches are counted from the lowest at each wavevector.", "The phonons' mesh has 350 wavevectors, and a listed mode's share of the heat is that of all its equivalent wavevectors together. The modes nearest Γ also stand for the longer waves that the mesh misses, so their shares, and those of the lowest frequencies, depend on the mesh.", "Tunnelling between branches is in the conductivity, and is left out of the shares of the heat and of the medians. Tunnelling isn't calculated again for any figure in grains, with one isotope or without four-phonon scattering.", "The grains' walls are taken to scatter every phonon.", "The heat capacity and the diffusivity too are the vibrations' alone.", "The supercells' electrons are smeared by 0.2 eV, which weakens any anomaly that comes from the Fermi surface.", "Wavevectors q are in the reciprocal axes of the conventional cell.", "The values leave out spin–orbit coupling.", "The remaining notes are on the crystal's structure and ground state.", "r²SCAN puts grey tin, the reference for Sn, about 0.1 eV per atom too far below white tin, the metal (against the real difference in Mehl et al., arXiv:2010.07168). So a metal's formation energy can be about 0.1 eV too high for each Sn atom, as our fit to measured intermetallics also finds, with a wide scatter. That changes its energy above the hull only where elemental Sn is a competing phase."], "structure": {"cell": {"a": 10.985, "b": 7.276, "c": 9.831, "beta": 98.58}, "sites": [["Cu", "4a", 0, 0, 0], ["Cu", "4e", 0, 0.1613, 0.25], ["Cu", "8f", 0.1013, 0.4749, 0.2034], ["Cu", "8f", 0.1938, 0.0047, 0.8914], ["Sn", "4e", 0, 0.801, 0.25], ["Sn", "8f", 0.1081, 0.3373, 0.4706], ["Sn", "8f", 0.2137, 0.1556, 0.1429]], "relaxed_in": "r²SCAN", "starting_structure": "a measured one from the Crystallography Open Database"}, "values": {"conductivity_W_per_m_K": 1.5, "conductivity_by_axis_W_per_m_K": {"a": 1.6, "b": 1.5, "c": 1.5}, "principal_conductivities_W_per_m_K": [1.4, 1.5, 1.6], "isotopically_pure_conductivity_W_per_m_K": 1.5, "conductivity_in_100_nm_grains_W_per_m_K": 1.2, "lattice_thermal_diffusivity_mm2_per_s": 0.66, "isochoric_heat_capacity_MJ_per_m3_K": 2.27, "heat_carriers": {"median_free_path_nm": 19, "median_speed_km_per_s": 2.1, "median_lifetime_ps": 8.2, "percent_of_heat_capacity_that_carries_half_the_heat": 0.46}, "frequency_below_which_heat_is_carried_cm-1": {"50%": 39, "90%": 94}, "percent_of_heat_by_frequency_cm-1": {"0 to 20": 11, "20 to 40": 43, "40 to 60": 24, "60 to 80": 9, "80 to 100": 3, "100 to 120": 3, "120 to 140": 2, "over 140": 4}, "percent_of_heat_by_branch": {"1": 20, "2": 21, "3": 30, "4": 5, "5": 5, "6": 2, "7 to 66": 17}, "modes_that_carry_the_most_heat": [{"branch": 3, "at": "q = (0, 1/7, 0)", "equivalent_wavevectors": 2, "frequency_cm-1": 28, "speed_km_per_s": 4.2, "lifetime_ps": 29, "percent_of_heat": 4.9}, {"branch": 3, "at": "q = (1/5, 0, 0)", "equivalent_wavevectors": 2, "frequency_cm-1": 26, "speed_km_per_s": 4.2, "lifetime_ps": 25, "percent_of_heat": 3.8}, {"branch": 3, "at": "q = (0, 0, 1/5)", "equivalent_wavevectors": 2, "frequency_cm-1": 29, "speed_km_per_s": 4.1, "lifetime_ps": 20, "percent_of_heat": 3.3}, {"branch": 3, "at": "q = (1/5, 1/7, 0)", "equivalent_wavevectors": 4, "frequency_cm-1": 38, "speed_km_per_s": 4.0, "lifetime_ps": 12, "percent_of_heat": 3.2}, {"branch": 3, "at": "q = (0, 1/7, 1/5)", "equivalent_wavevectors": 4, "frequency_cm-1": 39, "speed_km_per_s": 3.9, "lifetime_ps": 12, "percent_of_heat": 3.0}, {"branch": 3, "at": "q = (1/5, 0, −1/5)", "equivalent_wavevectors": 2, "frequency_cm-1": 37, "speed_km_per_s": 4.1, "lifetime_ps": 17, "percent_of_heat": 2.5}, {"branch": 2, "at": "q = (1/5, 0, 0)", "equivalent_wavevectors": 2, "frequency_cm-1": 15, "speed_km_per_s": 2.4, "lifetime_ps": 39, "percent_of_heat": 1.9}, {"branch": 3, "at": "q = (1/5, 1/7, −1/5)", "equivalent_wavevectors": 4, "frequency_cm-1": 45, "speed_km_per_s": 3.9, "lifetime_ps": 8.2, "percent_of_heat": 1.9}], "heat_capacity_weighted_anharmonic_linewidth_percent_of_frequency": 3.5, "cubic_forces_at_classical_thermal_displacements_percent_of_harmonic": 24, "four_phonon_percent_of_heat_carrying_phonons_scattering": 9, "tunnelling_percent_of_conductivity": 22}, "measured": ["Measured on Cu6Sn5 (η, P63/mmc): thermal conductivity 34.1 W/(m K) (298 K).", "Measured on Cu6Sn5 (phase not stated): thermal conductivity 34 W/(m K) (296 K).", "Measured on Cu6Sn5 (phase not stated): thermal conductivity 34.1 W/(m K).", "Measured on Cu6Sn5 (NiAs type, P63/mmc): thermal conductivity 34.1 W/(m K)."], "ground_state": {"method": "r²SCAN", "program": "dft", "energy_above_hull_meV_per_atom": 19, "magnetic_order": "none"}, "notes_on_the_results": {"notes": ["The direction of the lowest principal value lies 21° from the normal to a and b.", "The conductivity would be 8% higher without four-phonon scattering, and unchanged in the relaxation-time approximation.", "Our own correction for the longest sound waves, which phono3py's mesh samples poorly, gives 13% of the conductivity.", "A separate calculation of its harmonic spectrum, by frozen waves, found no imaginary mode at its own wavevectors."]}, "run_times": {"this_property": ["Drawing of randomly displaced supercells: 2 s on 4 vCPUs (Intel Xeon).", "r²SCAN single point, 72 runs: from 76 s (66 atoms, 18 k-points) to 30 min (110 atoms, 16 k-points) on 16 vCPUs, summing to 10 h.", "r²SCAN single point, 2 runs (110 atoms, 48 k-points): 24 to 36 min each on 32 vCPUs.", "phono3py and FourPhonon, phonon Boltzmann transport with three-phonon scattering and randomly sampled four-phonon processes, after a fit of force constants to given forces (22 atoms, 350 three-phonon q-points): 6.0 min on 16 vCPUs (AMD EPYC).", "Together these used 196 vCPU-hours."]}}